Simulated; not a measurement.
{"formula": "Hf2Ru5AlB2", "space_group": "P4/mbm", "property": "orbital make-up of the electronic states", "method": {"name": "r²SCAN, with Löwdin's projections of the states", "program": "our DFT code", "known_error": "In our tests on 61 crystals, our DFT code and VASP agreed within 0.05 eV on a centre and 1 point on a share nine times in ten, but another choice of orbitals often changes a share by 10 to 60% of itself, and typically moves a centre by 0.1 eV, or by 0.3 for an early metal's d and 0.7 for a metal's p."}, "notes": ["Our DFT code projects the states on free atoms' orbitals, made orthogonal by Löwdin's method, and our own script averages over energy, so counts and shares are approximate.", "A shell's centre is the mean energy of the middle 80% of its filled states, over all its element's atoms, and its marks are the means around their 10% and 90% points. Its count includes its share of the bonds, so a formally empty shell has one too.", "Energies are from the Fermi level, and states are counted down to −12 eV, or −17 for Hf 5d, Al 3p and B 2p. A shell may have gaps between its marks, so its centre is a mean and needn't be a level. Weight in a distant band can pull a mark far out, and the centre too.", "Densities of states are of both spins, and are converged to about 5%, except beside narrow peaks and in dips. Those at the Fermi level are averaged over about 0.1 eV, so beside a steep edge they take in its tail.", "The rest of the states lies in shells that aren't named, such as most elements' outer s, or in no orbital, as between the atoms. Most metals' empty p shells aren't projected on, so their neighbours' counts and shares take in part of that weight.", "These states are calculated without spin–orbit coupling, which would split Hf 5d."], "values": {"filled_shells": {"Hf 5d": {"electrons_per_atom": 2.8, "centre_eV": -2.7, "lower_mark_eV": -5.8, "upper_mark_eV": -0.6}, "Ru 4d": {"electrons_per_atom": 7.3, "centre_eV": -2.52, "lower_mark_eV": -5.2, "upper_mark_eV": -0.6}, "Al 3p": {"electrons_per_atom": 2.2, "centre_eV": -3.09, "lower_mark_eV": -6.1, "upper_mark_eV": -0.8}, "B 2p": {"electrons_per_atom": 2.4, "centre_eV": -4.04, "lower_mark_eV": -6.0, "upper_mark_eV": -1.3}}, "states_at_the_fermi_level_per_eV_per_atom": 0.55, "mean_states_per_eV_per_atom_in_ranges_from_the_fermi_level": {"−1.5 to 0 eV": 1.01, "−0.3 to 0 eV": 0.69, "0 to 0.3 eV": 0.41, "0 to 1.5 eV": 0.26}, "shares_at_the_fermi_level_percent": {"Ru 4d": 72, "Hf 5d": 13, "B 2p": 3, "Al 3p": 3, "the rest": 8}, "states_at_the_fermi_level_per_eV_per_atom_of_its_element": {"Hf 5d": 0.37, "Ru 4d": 0.8, "Al 3p": 0.17, "B 2p": 0.088}}, "structure": {"cell": {"a": 9.288, "c": 3.053}, "sites": [["Hf", "4g", 0.1756, 0.6756, 0], ["Ru", "2c", 0, 0.5, 0.5], ["Ru", "8j", 0.0704, 0.2151, 0.5], ["Al", "2a", 0, 0, 0], ["B", "4g", 0.3754, 0.8754, 0]], "relaxed_in": "r²SCAN", "starting_structure": "a calculated one from the Alexandria database"}, "ground_state": {"method": "r²SCAN", "program": "our DFT code", "energy_above_hull_meV_per_atom": 0, "magnetic_order": "none"}, "notes_on_the_results": {"notes": ["Within 1.5 eV of the Fermi level the density of states, per eV and atom and averaged over about 0.1 eV, is highest (1.24) at −1.40 eV. Within 1.5 eV of the Fermi level it is lowest (0.11) at +1.15 eV."]}, "run_times": {"this_property": ["Our DFT code, r²SCAN single point with density of states (20 atoms, 192 k-points, 1,029-point k-mesh for the density of states): 71 s on 16 vCPUs (Intel Xeon)."]}}